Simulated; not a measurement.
{"formula": "Ag2ScF5", "space_group": "Pnma", "property": "relaxed structure and formation energy", "method": {"name": "r²SCAN", "program": "dft", "known_error": "On oxides and halides in our tests, it missed measured formation enthalpies by 0.07 eV per atom and volumes by 1% on average. Its competing phases and elements may have used any of our builds. Put on one zero, their energies agreed within 0.13 meV per atom in nine of ten, but about one magnetic run in fifty ended in another state."}, "notes": ["A learned potential took the relaxation's first steps, and DFT finished it. No distortion of lower symmetry was looked for, except any that an order of spins or orbitals brings, so the crystal may be unstable against one.", "The hull is built from a list of measured and predicted phases of these elements, in the same method. Most of those were relaxed by a learned potential and then loosely by DFT, which in a few left the potential's cell as it was.", "In our tests the cohesive energies of 22 transition metals missed by 0.4 eV per atom on average, and a compound carries its elements' errors in proportion.", "A label such as F1 counts that element's sites, in the structure's order.", "The formation energy is relative to fcc Ag, hcp Sc (ferromagnetic in r²SCAN, unlike the real metal; the moments lower that metal by about 40 meV per Sc atom) and F₂ molecules.", "Our list of phases has no other structure of this formula, so none was compared.", "r²SCAN puts Cu's and Ag's filled d levels too high, so such a compound's gap is typically 1 to 2 eV too narrow, and can close."], "structure": {"cell": {"a": 10.161, "b": 6.65, "c": 6.159}, "sites": [["Ag", "8d", 0.172, 0.0031, 0.0391], ["Sc", "4c", 0.0042, 0.25, 0.5693], ["F", "4c", 0.017, 0.25, 0.9031], ["F", "4c", 0.1662, 0.25, 0.3781], ["F", "4c", 0.3095, 0.25, 0.8334], ["F", "8d", 0.0745, 0.5405, 0.6507]], "relaxed_in": "r²SCAN", "before_relaxation": {"source": "a guess, made by putting other elements into another crystal's structure, and relaxing or resizing it with learned potentials", "space_group": "Pnma", "cell": {"a": 10.111, "b": 6.633, "c": 6.137}, "sites": [["Ag", "8d", 0.1709, 0.0057, 0.0452], ["Sc", "4c", 0.0042, 0.25, 0.571], ["F", "4c", 0.0144, 0.25, 0.9066], ["F", "4c", 0.1691, 0.25, 0.3843], ["F", "4c", 0.3073, 0.25, 0.8377], ["F", "8d", 0.0723, 0.5411, 0.6547]]}}, "values": {"formation_energy_eV_per_atom": -2.72, "energy_above_hull_meV_per_atom": 0, "cohesive_energy_eV_per_atom": 4.49, "band_gap_eV": 2.35, "gap_is_direct": true, "least_direct_gap_eV": 2.35, "density_g_per_cm3": 5.68, "volume_Å3_per_atom": 13.0, "magnetic_order": "none", "dimensions_of_bonding": 3, "is_polar": false, "nearest_neighbours_Å": {"Sc–F": 2.02, "Ag–F": 2.42}, "neighbours": {"Ag": "8 F at 2.42 to 2.68 Å [1 more F at 3.16 Å]", "Sc": "7 F at 2.02 to 2.12 Å", "F1": "1 Sc at 2.06 Å and 4 Ag (2 at 2.42 and 2 at 2.58 Å)", "F2": "1 Sc at 2.02 Å and 4 Ag (2 at 2.55 and 2 at 2.66 Å)", "F3": "1 Sc at 2.07 Å and 4 Ag (2 at 2.48 and 2 at 2.50 Å)", "F4": "2 Sc at 2.10 and 2.12 Å (109° apart) and 2 Ag at 2.61 and 2.68 Å"}, "shortest_distances_of_other_pairs_Å": {"Ag–Ag": 3.28, "Sc–Sc": 3.43, "Ag–Sc": 3.44}, "lowest_mixture_of_other_formulas": [{"formula": "AgF", "space_group": "P6_3/mmc", "share_of_atoms": 0.5, "formation_energy_eV_per_atom": -1.159, "structure_is_from": "our own calculations"}, {"formula": "ScF3", "space_group": "Pm-3m", "share_of_atoms": 0.5, "formation_energy_eV_per_atom": -4.256, "structure_is_from": "the Materials Project"}], "energy_above_that_mixture_meV_per_atom": -13}, "notes_on_the_results": {"notes": ["Through its 8 F, Ag shares faces with 4 Ag, edges with 1 Ag and 4 Sc, and corners with 6 Ag and 2 Sc. Through its 7 F, Sc shares edges with 8 Ag and 2 Sc, and corners with 4 Ag.", "The AgF in the mixture lies 20 meV per atom below a measured form, which is in space group Fm-3m (COD 9008598).", "The relaxed crystal is itself among the listed phases, one built by analogy with a form of TlAg₂F₅.", "No moments survive from a start with parallel spins.", "The band gap is direct, at Γ."]}, "run_times": {"relaxation_and_ground_state": ["The learned potential PET-MAD, first guess at the structure, which DFT may not use (32 atoms): 13 s on 4 vCPUs (AMD EPYC).", "r²SCAN single point (32 atoms, 24 k-points, spin-polarised): 32 s on 4 vCPUs (AMD EPYC).", "r²SCAN relaxation, 2 runs (32 atoms): 15 s (24 k-points, 7 steps) and 17 s (90 k-points, 2 steps) on 16 vCPUs (AMD EPYC).", "r²SCAN single point with band energies (32 atoms, 24 k-points, bands at 57 k-points): 16 s on 16 vCPUs (AMD EPYC).", "r²SCAN single point with band energies (32 atoms, 24 k-points, bands at 4 k-points): 18 s on 4 vCPUs (AMD EPYC).", "Together these used 17 vCPU-minutes."]}}